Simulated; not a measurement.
{"material": "amorphous SiO₂/largely crystalline HfO₂ with an oxide layer of 50% Lu and 50% Sr", "family": "dipole layers between amorphous silica and largely crystalline hafnia", "design": {"dopant": "Sr", "codopant": "Lu", "share": 50}, "added_cations_1e14_per_cm2": {"Lu": 3.63, "Sr": 3.63}, "method": "Learned potentials made this structure. NEP89 quenched the two films, and PET-MAD relaxed them, and then, with every mass set to 25 u, melted the middle of the stack at 5000 K, held it at 3200 K for 4.5 ps, cooled it to 1400 K in 9 ps and then to 100 K, and relaxed it. r²SCAN at 500 eV (PAW, Γ point, dipole correction) then relaxed it for up to 12 steps, towards 0.12 eV/Å. Atoms tagged 0 stayed where the potentials put them, and those tagged 2 moved as one body. The undoped stacks' and crystalline oxides' values were calculated beforehand in the DFT code, with the same PAW files. A threshold shift is the vacuum step of a blank, which is the same stack with a layer of HfO₂, less this stack's.", "check_against_measurements": "This method missed its check: for six elements, differences between mean shifts were 0.32 V off, where 0.25 was allowed and predicting no change gives 0.44. That supports a large change's direction, and not its size. The other quantities are unchecked. No measured shift was compared for Lu. Measured with Sr alone, in other stacks: the most negative of five caps of unknown dose (Kirsch et al., Applied Physics Letters, 2008), whose shifts were 0.25 to 0.6 V in size (Sivasubramani et al., VLSI Symposium 2007).", "limits": "There is no silicon channel, gate metal or fixed charge, and the layer was put at the interface by hand. The potentials have no explicit long-range electrostatics. PET-MAD's energies favour large dipoles more than r²SCAN's do, so it probably exaggerates differences between layers. The slab's free faces can set its gap. The melt's height is fixed by an assumed volume for each oxide, which the added thickness mostly repeats.", "note": "This is one small glass. Its step scatters from glass to glass by 0.6 to 1.2 V, depending on the layer, so only the mean of many is a prediction. A state's shares are as the DFT code divides it among the atoms, and another division would give other shares.", "zero_of_the_shifts": "The blank only adds HfO₂ to HfO₂, which should shift nothing, yet its vacuum step lies 0.26 ± 0.05 V from that of the stack with no layer, for an unknown cause. So the zero of these shifts is unsure by about that much, and those from the blank were mostly more negative than the measured ones.", "threshold_shift_of_all_cells_V": {"mean": -0.801, "standard_error": 0.08, "cells": 128, "mean_from_the_stack_with_no_layer": -0.537}, "r2SCAN": {"vacuum_step_hafnia_less_silica_eV": -0.884, "slab_gap_eV": 4.334, "highest_filled_state_shares": {"Si": 0.01, "O": 0.9, "Hf": 0.01, "Lu": 0.06, "Sr": 0.01}, "lowest_empty_state_shares": {"Si": 0.02, "O": 0.49, "Hf": 0.4, "Lu": 0.02, "Sr": 0.07}, "threshold_shift_V": -0.911, "largest_force_left_eV_per_angstrom": 0.195, "dopants": {"Lu": {"effective_coordination_number": 5.25, "oxygen_bond_angstrom": 2.21, "share_of_its_oxygens_on_Si": 0.65, "share_of_its_oxygens_on_Hf": 0.35}, "Sr": {"effective_coordination_number": 4.9, "oxygen_bond_angstrom": 2.518, "share_of_its_oxygens_on_Si": 0.67, "share_of_its_oxygens_on_Hf": 0.33}}, "Si_O_Si_bridges": 42, "oxygens_on_one_Si": 12, "O_O_bonds": 0}, "structure_from_the_learned_potentials": {"cell_angstrom": [10.5, 10.5, 29.0], "elements": "Si O O Si O O Si O O O O O O O O O O O Si Si O Si O O O O Si Si O O Si O O Si Si O Si O Si Si O O O O Si Si O O O O O O O Si Si O O O Si Si Si O O Si O O O Si O O O Si O O O O Hf O O O O Hf O O O O Hf O O O O O O Hf O Hf O O Hf O O O O Hf Hf Hf Hf Hf O Hf Hf Hf Hf O Hf Hf Hf O Hf O O O O Hf O Hf O O O O O O O O O O Hf O O Hf O Hf O O Lu O Sr Lu O O O Sr O Sr Lu Sr O O O Lu O O", "tags": "001001101000110110010000100110111011001001111000011011011100100101110101111211211112112222121222212212221121211121221122111221112212122211222112111111111111111111", "positions_angstrom": [[9.808, 4.388, 6.003], [6.827, 3.411, 7.797], [0.352, 7.137, 13.95], [0.954, 9.727, 6.451], [6.502, 7.398, 5.455], [5.003, 6.788, 9.823], [2.98, 4.501, 9.193], [2.878, 5.903, 8.359], [8.962, 6.286, 12.132], [0.759, 0.532, 5.465], [5.803, 4.938, 6.007], [9.678, 7.114, 7.458], [5.281, 6.06, 12.382], [6.472, 0.328, 13.102], [9.866, 4.404, 7.618], [3.235, 8.493, 9.059], [0.633, 1.488, 11.398], [4.779, 7.23, 7.292], [6.358, 0.833, 6.439], [9.627, 1.65, 10.766], [8.28, 4.0, 5.609], [10.03, 7.358, 5.895], [0.396, 3.266, 5.51], [7.738, 0.859, 7.337], [6.094, 4.521, 10.281], [0.888, 8.255, 5.769], [6.811, 3.658, 6.2], [9.273, 7.068, 13.568], [4.78, 10.097, 10.569], [4.859, 0.7, 7.155], [10.43, 4.169, 9.118], [8.671, 8.564, 13.357], [7.331, 2.726, 14.075], [3.263, 0.778, 7.589], [5.807, 3.421, 9.105], [3.477, 4.859, 10.724], [3.914, 7.117, 8.635], [10.159, 9.804, 7.473], [7.724, 1.294, 13.377], [6.037, 6.415, 6.65], [4.265, 3.652, 8.616], [6.567, 3.605, 16.558], [5.678, 1.999, 9.943], [1.535, 3.795, 9.132], [4.96, 5.553, 10.9], [0.844, 1.93, 6.315], [7.196, 6.24, 7.808], [6.655, 10.052, 5.458], [10.175, 5.834, 5.329], [3.383, 1.574, 11.63], [10.235, 5.551, 9.897], [2.39, 1.992, 6.878], [2.092, 9.916, 10.885], [4.352, 1.168, 10.354], [7.415, 8.677, 5.852], [8.52, 7.532, 9.829], [9.607, 3.072, 9.988], [3.264, 1.088, 9.154], [9.21, 0.554, 7.984], [8.287, 7.394, 8.227], [1.97, 0.718, 11.871], [6.299, 2.237, 5.594], [8.869, 8.301, 5.207], [3.457, 9.093, 10.533], [10.222, 1.77, 7.515], [5.795, 8.089, 14.008], [8.603, 1.533, 11.998], [4.814, 6.788, 13.884], [7.6, 8.695, 7.494], [9.177, 0.55, 9.619], [2.43, 9.941, 7.119], [9.728, 6.795, 10.771], [9.633, 2.783, 19.61], [6.423, 10.15, 16.283], [4.362, 5.612, 18.152], [6.249, 9.034, 23.781], [6.026, 4.366, 18.304], [2.765, 8.033, 19.831], [2.751, 9.037, 23.783], [6.205, 5.505, 20.098], [5.254, 5.62, 14.891], [9.757, 9.422, 18.295], [9.667, 7.981, 19.785], [4.495, 6.632, 21.779], [9.827, 9.265, 16.279], [6.277, 8.025, 19.816], [4.494, 2.634, 23.355], [9.747, 6.596, 23.74], [0.997, 9.356, 21.97], [2.747, 3.782, 23.793], [9.823, 5.476, 20.067], [6.245, 1.341, 23.726], [8.149, 0.527, 18.04], [2.748, 10.471, 22.25], [0.99, 1.386, 21.77], [6.249, 10.472, 22.253], [4.493, 1.381, 21.769], [1.011, 8.284, 18.141], [9.749, 10.476, 22.256], [9.749, 9.039, 23.788], [9.756, 0.229, 20.122], [4.498, 9.354, 21.964], [7.998, 1.385, 21.774], [4.499, 7.888, 23.36], [1.001, 1.627, 19.63], [8.05, 1.532, 19.753], [0.995, 2.634, 23.36], [2.731, 4.232, 18.633], [6.242, 3.782, 23.783], [0.97, 6.902, 19.665], [7.968, 6.835, 19.585], [9.874, 4.225, 18.206], [8.0, 7.888, 23.36], [6.271, 0.249, 20.059], [6.246, 5.222, 22.259], [2.746, 5.223, 22.265], [4.505, 7.003, 19.646], [1.168, 3.056, 18.091], [0.998, 7.89, 23.365], [9.745, 1.343, 23.73], [2.729, 2.789, 20.061], [2.714, 0.29, 20.047], [7.9, 8.326, 17.909], [9.747, 5.226, 22.266], [8.001, 6.634, 21.778], [2.767, 9.543, 18.263], [2.568, 9.573, 16.25], [4.528, 8.361, 18.016], [7.998, 4.108, 21.973], [8.002, 9.357, 21.968], [2.67, 5.517, 20.164], [2.748, 6.595, 23.736], [4.464, 0.372, 18.14], [2.743, 1.34, 23.721], [0.997, 4.109, 21.978], [6.251, 6.592, 23.73], [6.178, 9.539, 18.281], [0.914, 0.34, 18.092], [4.493, 4.105, 21.968], [7.996, 2.636, 23.36], [9.745, 3.785, 23.792], [4.48, 1.659, 19.634], [6.451, 2.755, 19.474], [0.993, 6.637, 21.782], [7.078, 4.71, 14.859], [8.628, 0.633, 14.619], [1.597, 7.24, 16.015], [7.666, 1.781, 16.24], [9.259, 3.101, 16.699], [1.902, 0.041, 13.342], [7.993, 5.323, 18.172], [6.74, 8.772, 11.844], [8.417, 6.398, 14.786], [0.656, 0.592, 15.591], [7.956, 8.934, 15.364], [4.487, 9.977, 14.77], [3.263, 7.267, 14.12], [4.338, 3.104, 18.166], [0.422, 7.747, 11.165], [1.738, 8.232, 12.719], [3.623, 8.073, 11.718], [1.062, 5.587, 17.994]]}, "structure_after_r2SCAN": {"cell_angstrom": [10.5, 10.5, 29.0], "elements": "Si O O Si O O Si O O O O O O O O O O O Si Si O Si O O O O Si Si O O Si O O Si Si O Si O Si Si O O O O Si Si O O O O O O O Si Si O O O Si Si Si O O Si O O O Si O O O Si O O O O Hf O O O O Hf O O O O Hf O O O O O O Hf O Hf O O Hf O O O O Hf Hf Hf Hf Hf O Hf Hf Hf Hf O Hf Hf Hf O Hf O O O O Hf O Hf O O O O O O O O O O Hf O O Hf O Hf O O Lu O Sr Lu O O O Sr O Sr Lu Sr O O O Lu O O", "tags": "001001101000110110010000100110111011001001111000011011011100100101110101111211211112112222121222212212221121211121221122111221112212122211222112111111111111111111", "positions_angstrom": [[9.808, 4.388, 6.003], [6.827, 3.411, 7.797], [0.202, 7.208, 13.968], [0.954, 9.727, 6.451], [6.502, 7.398, 5.455], [4.973, 6.798, 9.854], [2.974, 4.494, 9.179], [2.878, 5.903, 8.359], [9.004, 6.199, 12.112], [0.759, 0.532, 5.465], [5.803, 4.938, 6.007], [9.678, 7.114, 7.458], [5.23, 6.028, 12.388], [6.204, 0.366, 12.731], [9.866, 4.404, 7.618], [3.164, 8.449, 9.037], [0.539, 1.502, 11.407], [4.779, 7.23, 7.292], [6.358, 0.833, 6.439], [9.554, 1.678, 10.732], [8.28, 4.0, 5.609], [10.03, 7.358, 5.895], [0.396, 3.266, 5.51], [7.738, 0.859, 7.337], [6.09, 4.529, 10.268], [0.888, 8.255, 5.769], [6.811, 3.658, 6.2], [9.138, 7.047, 13.534], [4.722, 10.084, 10.411], [4.859, 0.7, 7.155], [10.44, 4.173, 9.108], [8.406, 8.466, 13.252], [6.988, 2.721, 13.866], [3.263, 0.778, 7.589], [5.804, 3.417, 9.106], [3.46, 4.846, 10.714], [3.914, 7.117, 8.635], [10.159, 9.804, 7.473], [7.427, 1.32, 13.14], [6.037, 6.415, 6.65], [4.265, 3.652, 8.616], [5.947, 3.241, 16.393], [5.664, 2.005, 9.946], [1.537, 3.778, 9.106], [4.943, 5.526, 10.902], [0.844, 1.93, 6.315], [7.196, 6.24, 7.808], [6.655, 10.052, 5.458], [10.175, 5.834, 5.329], [3.322, 1.524, 11.611], [10.279, 5.562, 9.874], [2.39, 1.992, 6.878], [1.998, 9.962, 10.712], [4.336, 1.169, 10.349], [7.415, 8.677, 5.852], [8.51, 7.504, 9.827], [9.586, 3.088, 9.943], [3.256, 1.164, 9.131], [9.21, 0.554, 7.984], [8.287, 7.394, 8.227], [1.882, 0.692, 11.772], [6.299, 2.237, 5.594], [8.869, 8.301, 5.207], [3.37, 9.13, 10.474], [10.222, 1.77, 7.515], [5.574, 8.084, 13.981], [8.458, 1.627, 11.888], [4.743, 6.676, 13.901], [7.6, 8.695, 7.494], [9.161, 0.544, 9.606], [2.43, 9.941, 7.119], [9.722, 6.773, 10.762], [8.96, 2.751, 19.255], [5.94, 10.108, 16.051], [3.672, 5.546, 17.823], [5.622, 8.998, 23.496], [5.359, 4.264, 17.959], [2.176, 7.984, 19.553], [2.124, 9.001, 23.498], [5.568, 5.451, 19.767], [5.289, 5.628, 14.978], [9.18, 9.386, 18.06], [9.048, 7.926, 19.514], [3.869, 6.596, 21.494], [9.23, 9.282, 16.097], [5.67, 7.978, 19.55], [3.867, 2.598, 23.07], [9.12, 6.56, 23.455], [0.37, 9.32, 21.685], [2.12, 3.746, 23.507], [9.166, 5.432, 19.743], [5.618, 1.305, 23.441], [7.582, 0.468, 17.833], [2.121, 10.435, 21.964], [0.363, 1.35, 21.485], [5.622, 10.436, 21.968], [3.866, 1.345, 21.484], [0.434, 8.22, 17.865], [9.122, 10.44, 21.971], [9.122, 9.003, 23.502], [9.163, 0.219, 19.852], [3.872, 9.318, 21.679], [7.371, 1.349, 21.488], [3.872, 7.852, 23.074], [0.357, 1.573, 19.345], [7.392, 1.527, 19.492], [0.368, 2.598, 23.075], [2.084, 4.155, 18.391], [5.615, 3.746, 23.497], [0.355, 6.866, 19.389], [7.341, 6.772, 19.265], [9.272, 4.227, 17.91], [7.373, 7.852, 23.075], [5.65, 0.203, 19.782], [5.619, 5.186, 21.974], [2.119, 5.187, 21.98], [3.901, 6.921, 19.356], [0.51, 3.002, 17.82], [0.371, 7.854, 23.08], [9.119, 1.307, 23.445], [2.084, 2.732, 19.806], [2.096, 0.244, 19.765], [7.295, 8.238, 17.63], [9.121, 5.19, 21.981], [7.374, 6.598, 21.492], [2.166, 9.485, 18.021], [2.086, 9.427, 15.978], [3.94, 8.274, 17.73], [7.371, 4.072, 21.688], [7.375, 9.321, 21.682], [2.058, 5.477, 19.893], [2.121, 6.559, 23.451], [3.875, 0.297, 17.867], [2.116, 1.304, 23.436], [0.37, 4.073, 21.693], [5.624, 6.556, 23.445], [5.579, 9.475, 18.038], [0.352, 0.284, 17.802], [3.866, 4.069, 21.682], [7.369, 2.6, 23.074], [9.118, 3.749, 23.507], [3.853, 1.601, 19.357], [5.776, 2.728, 19.247], [0.367, 6.601, 21.497], [7.112, 4.528, 15.048], [8.249, 0.592, 14.378], [1.59, 6.982, 15.943], [7.17, 1.557, 15.982], [8.603, 3.32, 16.275], [1.787, -0.06, 13.209], [7.326, 5.279, 17.781], [6.489, 8.678, 11.737], [8.271, 6.366, 14.731], [0.19, 0.349, 15.23], [7.426, 8.683, 15.218], [4.079, 9.96, 14.57], [3.148, 7.026, 14.022], [3.667, 3.025, 17.888], [0.404, 7.753, 11.135], [1.67, 8.156, 12.719], [3.598, 8.22, 11.74], [0.466, 5.531, 17.74]]}, "run_times": ["melt and quench of 2 cells with the learned potential PET-MAD, 64 runs (162 atoms): 1,963 to 6,374 s each on 4 vCPUs (AMD EPYC, Intel Xeon).", "r²SCAN relaxation, 128 runs (162 atoms): 132 to 959 s each on 16 vCPUs (AMD EPYC, Intel Xeon).", "HSE06 single point, 4 runs (162 atoms): 443 to 1,154 s each on 16 vCPUs (AMD EPYC, Intel Xeon)."]}